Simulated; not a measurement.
{"formula": "C14H6Ag2N2NiO10", "space_group": "P-1", "property": "one free layer's structure and bands, and the energy to peel it off the crystal", "method": {"name": "r²SCAN+rVV10, with HSE06 for the gap that is marked so", "program": "dft", "known_error": "Layers with moments or a Hubbard U are all but untested against measurement, and in our tests of r²SCAN+rVV10 on others its exfoliation energies lay within the wide scatter of measurements for three crystals and 35% under the one measurement for a fourth, the gaps of 11 monolayers were on average a fifth narrower than tunnelling spectra give on a substrate (which itself narrows them), and the ionisation energies of three dichalcogenides were within 0.15 eV of the usual values on a substrate, so that with the narrow gaps their affinities came out 0.4 to 0.6 eV too large, while wide-gap BN's ionisation energy was 1.5 eV too small. Those tests were all without HSE06."}, "notes": ["Energies are for each Å² that the layer has in the crystal.", "The gap is called direct or indirect in the zone of the layer's magnetic cell.", "Here k is in the reciprocal vectors of the layer's cell.", "The layer's values leave out spin–orbit coupling.", "The free layer keeps the order of spins that it has within the crystal, and no other was tried.", "The shortest contact between the crystal's layers is H–H.", "The layer was relaxed with about 14 Å of vacuum between its images, keeping its symmetry, and wasn't tested for distortions or unstable vibrations. Its cell is converged to about 0.3% by its stress, with any steps made between relaxations in fixed cells.", "The space group and the ground state are the bulk crystal's, as are the sizes of the errors in the later notes, though their warnings about the method hold for the layer too.", "The remaining notes are on the crystal's structure and ground state.", "Without a U, the gap in r²SCAN+rVV10 of a compound with moments on an open d shell can be several times too narrow.", "r²SCAN+rVV10 can choose the wrong magnetic order, or give one to a crystal that really has none."], "caution": "Some of these results are doubtful; see the notes after them.", "values": {"exfoliation_energy_meV_per_Å2": 24.7, "exfoliation_energy_meV_per_atom": 31, "layer_band_gap_eV": 2.02, "layer_gap_is_direct": null, "layer_least_direct_gap_eV": 2.06, "layer_least_direct_gap_at": "Γ", "layer_band_gap_hse06_eV": 3.15, "layer_ionisation_energy_eV": 3.83, "layer_electron_affinity_eV": 1.81, "layer_magnetic_order": "antiferromagnetic", "layer_thickness_between_outermost_nuclei_Å": 11.79, "layer_strain_when_freed_percent": {"least": -5.3, "greatest": 0.5}, "layer_spacing_in_the_crystal_Å": 8.28, "shortest_contact_between_layers_Å": 1.92}, "structure": {"free_layer": {"layer_group_in_its_standard_setting": "p-1", "cell": {"a": 8.861, "b": 9.568, "gamma": 98.46}, "columns": ["element", "x", "y", "height_Å", "moment_within_its_sphere_μB"], "atoms": [["Ag", 0.3707, 0.3185, -0.118, 0.0], ["Ag", 0.3707, 0.8185, -0.118, 0.0], ["Ag", 0.6293, 0.1815, 0.118, 0.0], ["Ag", 0.6293, 0.6815, 0.118, 0.0], ["Ni", 0.0, 0.0, 0.0, 1.63], ["Ni", 0.0, 0.5, 0.0, -1.63], ["C", 0.8273, 0.1295, -4.837, 0.0], ["C", 0.8273, 0.6295, -4.837, 0.0], ["C", 0.7162, 0.0259, -4.32, 0.0], ["C", 0.7162, 0.5259, -4.32, 0.0], ["C", 0.934, 0.2035, -3.982, 0.0], ["C", 0.934, 0.7035, -3.982, 0.0], ["C", 0.715, 0.4966, -2.97, -0.01], ["C", 0.715, 0.9966, -2.97, 0.01], ["C", 0.9311, 0.1717, -2.635, 0.01], ["C", 0.9311, 0.6717, -2.635, -0.01], ["C", 0.6034, 0.3935, -2.181, 0.0], ["C", 0.6034, 0.8935, -2.181, 0.0], ["C", 0.0367, 0.2525, -1.623, 0.0], ["C", 0.0367, 0.7525, -1.623, 0.0], ["C", 0.9633, 0.2475, 1.623, 0.0], ["C", 0.9633, 0.7475, 1.623, 0.0], ["C", 0.3966, 0.1065, 2.181, 0.0], ["C", 0.3966, 0.6065, 2.181, 0.0], ["C", 0.0689, 0.3283, 2.635, -0.01], ["C", 0.0689, 0.8283, 2.635, 0.01], ["C", 0.285, 0.0034, 2.97, 0.01], ["C", 0.285, 0.5034, 2.97, -0.01], ["C", 0.066, 0.2965, 3.982, 0.0], ["C", 0.066, 0.7965, 3.982, 0.0], ["C", 0.2838, 0.4741, 4.32, 0.0], ["C", 0.2838, 0.9741, 4.32, 0.0], ["C", 0.1727, 0.3705, 4.837, 0.0], ["C", 0.1727, 0.8705, 4.837, 0.0], ["O", 0.6476, 0.2784, -1.929, 0.0], ["O", 0.6476, 0.7784, -1.929, 0.0], ["O", 0.4842, 0.4383, -1.819, 0.0], ["O", 0.4842, 0.9383, -1.819, 0.0], ["O", 0.0456, 0.3839, -1.685, -0.02], ["O", 0.0456, 0.8839, -1.685, 0.02], ["O", 0.8111, 0.0413, -0.879, 0.03], ["O", 0.8111, 0.5413, -0.879, -0.03], ["O", 0.1076, 0.1834, -0.825, 0.02], ["O", 0.1076, 0.6835, -0.825, -0.02], ["O", 0.8924, 0.3165, 0.825, -0.02], ["O", 0.8924, 0.8165, 0.825, 0.02], ["O", 0.1889, 0.4587, 0.879, -0.03], ["O", 0.1889, 0.9587, 0.879, 0.03], ["O", 0.9544, 0.1161, 1.685, 0.02], ["O", 0.9544, 0.6161, 1.685, -0.02], ["O", 0.5158, 0.0617, 1.819, 0.0], ["O", 0.5158, 0.5617, 1.819, 0.0], ["O", 0.3524, 0.2216, 1.929, 0.0], ["O", 0.3524, 0.7216, 1.929, 0.0], ["N", 0.8235, 0.0679, -2.173, 0.0], ["N", 0.8235, 0.5679, -2.173, 0.0], ["N", 0.1765, 0.4321, 2.173, 0.0], ["N", 0.1765, 0.9321, 2.173, 0.0], ["H", 0.8291, 0.1542, -5.894, 0.0], ["H", 0.8291, 0.6542, -5.894, 0.0], ["H", 0.6286, 0.4685, -4.946, 0.0], ["H", 0.6286, 0.9685, -4.946, 0.0], ["H", 0.0189, 0.2887, -4.329, 0.0], ["H", 0.0189, 0.7887, -4.329, 0.0], ["H", 0.9811, 0.2113, 4.329, 0.0], ["H", 0.9811, 0.7113, 4.329, 0.0], ["H", 0.3714, 0.0315, 4.946, 0.0], ["H", 0.3714, 0.5315, 4.946, 0.0], ["H", 0.1709, 0.3458, 5.894, 0.0], ["H", 0.1709, 0.8458, 5.894, 0.0]], "relaxed_in": "r²SCAN+rVV10"}, "bulk_crystal": {"cell": {"a": 4.836, "b": 8.613, "c": 9.15, "alpha": 93.63, "beta": 95.32, "gamma": 105.09}, "sites": [["Ag", "2i", 0.4047, 0.0318, 0.6398], ["Ni", "1a", 0, 0, 0], ["C", "2i", 0.006, 0.4303, 0.7518], ["C", "2i", 0.1362, 0.3378, 0.3215], ["C", "2i", 0.1534, 0.5, 0.3455], ["C", "2i", 0.1863, 0.5268, 0.8682], ["C", "2i", 0.2025, 0.6894, 0.8893], ["C", "2i", 0.2891, 0.2405, 0.4146], ["C", "2i", 0.4047, 0.8029, 0.0091], ["O", "2i", 0.0573, 0.9087, 0.8056], ["O", "2i", 0.1886, 0.2002, 0.5322], ["O", "2i", 0.3046, 0.8945, 0.09], ["O", "2i", 0.34, 0.2064, 0.9794], ["O", "2i", 0.4972, 0.7898, 0.6357], ["N", "2i", 0.0352, 0.7514, 0.7956], ["H", "2i", 0.0039, 0.6965, 0.2648], ["H", "2i", 0.2853, 0.5702, 0.4413], ["H", "2i", 0.3134, 0.4742, 0.9437]], "relaxed_in": "r²SCAN+rVV10", "starting_structure": "a measured one from the Crystallography Open Database"}}, "ground_state": {"method": "r²SCAN+rVV10", "program": "dft", "energy_above_hull_meV_per_atom": 335, "magnetic_order": "antiferromagnetic"}, "notes_on_the_results": {"notes": ["The layer's gap comes out indirect, with its valence top at Γ and its conduction bottom at k = (0, 0.5), but by under 0.1 eV, too little for the method to settle.", "In HSE06, by the DFT code, at the same positions and without spin–orbit coupling, the layer's gap is 3.15 eV. The crystal's gap in HSE06 is 3.37 eV.", "The cell given is the layer's magnetic one, with 2 times the area of its chemical cell.", "The remaining notes are on the crystal's structure and ground state.", "The crystal's relaxation moved far from the starting structure."]}, "run_times": {"this_property": ["r²SCAN+rVV10 single point, 11 runs (70 atoms, spin-polarised): from 37 s (9 k-points, cell with vacuum) to 62 s (36 k-points) on 16 vCPUs (AMD EPYC), summing to 8.6 min.", "r²SCAN+rVV10 relaxation in a fixed cell, 11 runs (70 atoms, spin-polarised): from 1.7 min (9 k-points, cell with vacuum, 7 steps) to 4.3 min (9 k-points, cell with vacuum, 22 steps) on 16 vCPUs (AMD EPYC), summing to 28 min.", "r²SCAN+rVV10 single point with band energies, 2 runs (70 atoms, 9 k-points, spin-polarised, cell with vacuum): 1.7 min (bands at 28 k-points) and 2.1 min (bands at 37 k-points) on 16 vCPUs (AMD EPYC).", "HSE06 single point with band energies, 2 runs (70 atoms, spin-polarised): 1.8 min (12 k-points, bands at 1 k-point) and 3.1 min (4 k-points, bands at 2 k-points, cell with vacuum) on 32 vCPUs (AMD EPYC).", "Together these used 13 vCPU-hours."]}}